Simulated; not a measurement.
{"material": "amorphous Hf₂Si₂O₅N₂", "defect": "As in place of Si", "method": "These results are calculated by density functional theory, in the hybrid HSE06 unless a key names another functional. The film is modelled by 6 periodic cells, with no surface, which were chosen from 12 for a low energy, a wide gap and few dangling bonds. First the learned potential PET-MAD-S 1.6 quenched them from the melt at about 70 K/ps, with springs to keep hot anions from pairing. r²SCAN then aged each by keeping whichever of over 100 local disturbances lowered it, and r²SCAN+rVV10 relaxed it to zero stress. Plain r²SCAN then relaxed its atoms once more. Each site is a random Si atom of a cell. The film only relaxes about the defect, and isn't melted or annealed with it, so an impurity that was there during growth may be bonded otherwise. Our plane-wave PAW DFT code relaxed each charge at fixed volume and spin, first in r²SCAN (500 eV) from distorted starts and from the neighbouring charges' structures, and then in HSE06 (450 eV) from the best of those, at Γ. Spin–orbit coupling and zero-point motion are left out. Charged cells have Kumagai and Oba's correction, and vertical levels that of Gake et al., both in our own code, with the film's dielectric constants from perturbation theory in r²SCAN, at Γ in one to three of its cells.", "known_error": "In our tests, mostly on vacancies, H and main-group guests in oxides and nitrides, a site's thermodynamic level in HSE06 moved by 0.05 eV in VASP at the same structures (root mean square), by 0.2 in a cell four times as large, and by 0.2 with 60% more starts, which moved a mean of six sites by 0.1. Most hardly moved, and a few by 1 eV or more. Those starts moved HSE06's vertical levels by 0.4 eV, and formation energies in both HSE06 and r²SCAN by 0.2, apart from two sites in Si₃N₄. Where we compared them, HSE06's gaps of such cells lay from about 1.5 eV under measured ones (SiO₂ and AlN) to about 1 over (Nb₂O₅), so whether a level near an edge is in a real film's gap isn't settled.", "check_against_measurements": "We found no measured level of an identified defect in an amorphous nitride. In HSE06, eleven vertical levels in amorphous oxides were 0.9 eV from measured absorption, photoemission and detrapping energies (root mean square), which misses our bar of 0.6, though an absorption also has the attraction that these leave out. The error in a change was 1.2 eV, against 2.1 for predicting none. HSE06's thermodynamic levels in two silicate glasses failed against redox potentials in melts: under 80% of pairs were in order, and changes were worse than predicting none. A melt compensates each charge and these cells don't, and the errors follow the defect's charge, by about 1 eV for each unit.", "definitions": "A level is the Fermi level at which two relaxed charges are equal in energy, whatever barrier lies between them. A vertical level keeps the atoms of its first charge, and has no attraction between electron and hole. Each method's edges are its own highest filled and lowest empty levels of the same cell with nothing added. They can be tail states, and they and the film's own traps can lie on the miscoordinated atoms that a fast quench leaves. U is the level at which a charge gains an electron less that at which it loses one. It is given only at sites where every carrier is on or beside the defect, and the spin on the As changes in both steps with no bond between anions made or broken, so its mean needn't be the difference of the mean levels. A carrier counts as spread if under about half of it lies in a sphere of 15 atoms' volume. So small a cell can't hold a shallow, hydrogen-like state. A state with no unpaired electron is spin-restricted. Each method has its own state of each charge, which is the lowest that it found, except that one with a spread carrier has to be 0.7 eV lower to count, and one with a carrier trapped elsewhere 0.5 eV. Charges that weren't tried can be lower, as the film itself can trap further carriers. A bond is any contact within 0.45 Å of the covalent radii's sum that no third atom bridges at over 80°. Formation energies have the Fermi level at the method's own valence edge, and exchange atoms with black As and Si. They leave out what the glass itself gained, where undoing the defect shows a gain. If the As held all the change, its formal valence would be the charge plus 4. An atom's spin or share is that in its Voronoi cell.", "charges_tried": ["+1", "0", "−1"], "site": "2 of 6", "place_angstrom": [8.88, 4.2, 9.13], "bonds_of_the_Si_that_was_there_in_r2scan": "O at 1.61, N at 1.72, N at 1.73, N at 1.75 Å", "the_host_cells_atoms_by_number_of_bonds_in_r2scan": {"Hf": {"5": 5, "6": 8, "7": 7}, "N": {"3": 13, "4": 7}, "O": {"2": 19, "3": 27, "4": 4}, "Si": {"4": 20}}, "structure_before_relaxing_made_from_the_r2scan_host": {"lattice_angstrom": [[11.455, 0.449, -0.121], [0.453, 11.034, -0.232], [-0.119, -0.224, 11.105]], "positions_angstrom": {"Hf1": [3.42, 9.98, 8.93], "Hf2": [8.61, 2.33, 2.65], "Hf3": [7.91, 3.06, 6.14], "Hf4": [0.25, 1.92, 4.17], "Hf5": [-0.2, 7.0, 1.95], "Hf6": [10.84, 3.93, 0.81], "Hf7": [9.55, 0.52, 7.88], "Hf8": [0.76, 9.98, 2.59], "Hf9": [3.11, 8.39, 0.63], "Hf10": [9.37, 10.28, 3.95], "Hf11": [5.69, 11.09, 10.83], "Hf12": [2.98, 0.39, 5.94], "Hf13": [1.41, 6.32, 4.52], "Hf14": [5.5, 1.24, 3.21], "Hf15": [6.29, 0.53, 7.94], "Hf16": [3.27, 5.1, 10.76], "Hf17": [2.29, 0.94, 0.86], "Hf18": [9.76, 4.88, 4.41], "Hf19": [0.36, 7.86, 10.0], "Hf20": [6.05, 4.34, 3.21], "N21": [8.46, 10.96, 8.68], "N22": [3.08, 7.4, 5.21], "N23": [2.16, 9.98, 4.39], "N24": [2.19, 0.65, 9.81], "N25": [6.29, 5.25, 1.44], "N26": [8.78, 5.88, 8.66], "N27": [7.44, 10.06, -0.13], "N28": [10.71, 1.06, 9.57], "N29": [4.09, 0.1, 4.29], "N30": [2.78, 10.25, 1.85], "N31": [2.93, 9.82, 6.92], "N32": [2.13, 4.4, 4.07], "N33": [8.01, 3.86, 4.06], "N34": [10.63, 3.36, 5.56], "N35": [4.58, 7.02, 0.16], "N36": [9.26, 3.08, 7.87], "N37": [-0.98, 0.41, 3.71], "N38": [7.49, 3.8, 10.07], "N39": [7.73, 6.61, -0.03], "N40": [6.3, 3.1, 7.65], "O41": [0.54, 2.04, 8.01], "O42": [11.2, 4.92, 7.79], "O43": [0.82, 2.33, 11.0], "O44": [6.53, 8.11, 1.75], "O45": [3.91, 3.89, 6.26], "O46": [6.66, 2.59, 2.12], "O47": [4.42, 1.39, 6.95], "O48": [11.1, 9.52, 8.19], "O49": [9.49, 1.88, 0.83], "O50": [5.96, 2.63, 5.14], "O51": [1.79, 2.24, 2.57], "O52": [4.78, 4.09, 9.86], "O53": [4.21, 9.72, 10.9], "O54": [8.69, 5.34, 6.08], "O55": [2.98, 4.32, 1.33], "O56": [10.85, 6.48, 3.82], "O57": [11.58, 5.56, 1.39], "O58": [7.63, 0.85, 3.7], "O59": [8.05, 1.13, 6.52], "O60": [10.55, 3.53, 2.95], "O61": [0.82, 8.05, 5.99], "O62": [8.17, 8.98, 4.8], "O63": [8.71, 8.35, 9.28], "O64": [10.08, 4.25, 10.18], "O65": [1.64, 4.99, 6.46], "O66": [6.53, 10.06, 6.5], "O67": [4.14, 8.42, 3.0], "O68": [2.09, 8.86, 9.95], "O69": [10.26, 7.17, 10.86], "O70": [8.84, 4.33, 1.4], "O71": [5.84, 1.65, 9.82], "O72": [10.96, 9.1, 3.27], "O73": [1.96, 2.2, 5.59], "O74": [1.64, 7.04, 2.75], "O75": [5.02, 5.92, 3.86], "O76": [0.81, 6.73, 8.41], "O77": [0.7, 11.24, 0.86], "O78": [10.0, 7.54, 6.67], "O79": [10.16, 10.33, -0.39], "O80": [4.31, 3.11, 3.25], "O81": [2.22, 4.58, 9.08], "O82": [7.4, 7.52, 6.89], "O83": [6.23, 10.66, 1.88], "O84": [4.2, 1.37, 1.28], "O85": [5.68, 8.14, 5.05], "O86": [5.38, 10.52, 8.83], "O87": [10.32, 10.22, 5.98], "O88": [8.74, 9.53, 2.18], "O89": [1.95, 6.81, -0.15], "O90": [0.68, 8.61, 1.0], "Si91": [4.51, 7.39, 4.28], "Si92": [2.3, 8.82, 5.71], "Si93": [6.16, 6.86, 0.78], "Si94": [6.97, 8.68, 5.82], "Si95": [10.39, 0.79, 0.0], "Si96": [8.6, 9.83, 9.92], "Si97": [8.82, 6.91, 10.03], "Si98": [7.32, 9.5, 1.47], "Si99": [0.72, 1.46, 9.56], "Si100": [10.81, 3.46, 7.26], "Si101": [5.08, 2.83, 6.51], "Si102": [8.71, 6.62, 7.13], "Si103": [3.57, 9.97, 3.29], "Si104": [2.44, 3.81, 5.62], "Si105": [7.65, 4.93, 0.45], "Si106": [1.17, 5.21, 8.08], "Si107": [10.91, 8.87, 6.72], "Si108": [6.04, 3.24, 9.4], "Si109": [2.82, 3.57, 2.73], "As110": [8.88, 4.2, 9.13]}}, "gap_in_hse06_ev": 4.17, "gap_in_r2scan_ev": 3.25, "levels": [{"charges": "+1/0", "above_valence_edge_in_hse06_ev": 3.15, "below_conduction_edge_in_hse06_ev": 1.02, "above_valence_edge_in_r2scan_ev": 2.39}, {"charges": "0/−1", "above_valence_edge_in_hse06_ev": 1.3, "below_conduction_edge_in_hse06_ev": 2.88, "above_valence_edge_in_r2scan_ev": 0.74}, {"charges": "+1/−1", "above_valence_edge_in_hse06_ev": 2.22, "below_conduction_edge_in_hse06_ev": 1.95, "above_valence_edge_in_r2scan_ev": 1.56}], "vertical_levels": [{"from_charge": "0", "to_charge": "+1", "above_valence_edge_in_hse06_ev": 0.55, "below_conduction_edge_in_hse06_ev": 3.62}, {"from_charge": "0", "to_charge": "−1", "above_valence_edge_in_hse06_ev": 3.16, "below_conduction_edge_in_hse06_ev": 1.01}], "u_by_charge_in_hse06_ev": {"0": -1.85}, "states_in_hse06": [{"charge": "+1", "unpaired_electrons": 0, "lowest_of_the_charges_tried_at_fermi_levels": "below 2.22 eV", "formation_energy_in_r2scan_ev": 3.14, "correction_included_in_hse06_ev": 0.23, "bonds_of_the_added_As": "O at 1.67, N at 1.75, N at 1.76, N at 1.78 Å", "unpaired_electrons_tried_in_either_method": [0], "starts": {"HSE06": 1, "r²SCAN": 7}, "largest_force_ev_per_angstrom": 0.042}, {"charge": "0", "unpaired_electrons": 1, "carriers": "on or beside the defect", "formation_energy_in_r2scan_ev": 5.53, "bonds_of_the_added_As": "O at 1.70, N at 1.81, N at 1.82, N at 2.23 Å", "atoms_with_most_spin": [{"atom": "N36", "spin": 0.33, "from_the_added_atom_angstrom": 2.2, "bonds": "Si at 1.69, Hf at 2.15, Hf at 2.19, As at 2.23 Å"}, {"atom": "As110", "spin": 0.29}, {"atom": "N26", "spin": 0.11, "from_the_added_atom_angstrom": 1.8, "bonds": "Si at 1.70, Si at 1.72, As at 1.82 Å"}], "unpaired_electrons_tried_in_either_method": [1], "starts": {"HSE06": 1, "r²SCAN": 12}, "largest_force_ev_per_angstrom": 0.03, "relaxed_positions_of_atoms_that_moved_over_0.15_angstrom": {"N34": [10.96, 3.51, 5.46], "N36": [9.51, 2.68, 7.55], "O41": [0.76, 2.04, 7.99], "O59": [7.86, 1.06, 6.54], "O64": [9.99, 4.17, 10.08], "Si100": [11.01, 3.37, 7.15], "As110": [8.71, 4.22, 8.95]}}, {"charge": "−1", "unpaired_electrons": 0, "carriers": "on or beside the defect", "lowest_of_the_charges_tried_at_fermi_levels": "above 2.22 eV", "formation_energy_in_r2scan_ev": 6.26, "correction_included_in_hse06_ev": 0.04, "bonds_of_the_added_As": "O at 1.73, N at 1.82, N at 1.82, Hf at 2.92 Å", "unpaired_electrons_tried_in_either_method": [0, 2], "starts": {"HSE06": 1, "r²SCAN": 19}, "largest_force_ev_per_angstrom": 0.03, "relaxed_positions_of_atoms_that_moved_over_0.15_angstrom": {"Hf3": [7.94, 3.01, 6.32], "Hf4": [0.37, 1.99, 4.01], "Hf6": [10.74, 3.94, 0.65], "N21": [8.45, 11.09, 8.77], "N26": [8.75, 6.05, 8.67], "N33": [8.13, 3.76, 4.16], "N34": [11.22, 3.72, 5.35], "N36": [9.76, 2.36, 7.04], "N38": [7.29, 3.91, 10.1], "O41": [0.89, 2.07, 7.96], "O42": [11.14, 4.74, 7.8], "O52": [4.61, 4.05, 9.87], "O54": [8.81, 5.27, 6.14], "O57": [11.47, 5.58, 1.24], "O59": [7.73, 1.03, 6.59], "O64": [9.9, 4.12, 10.01], "O66": [6.47, 9.93, 6.68], "O73": [2.08, 2.15, 5.48], "O76": [0.63, 6.65, 8.43], "O82": [7.37, 7.42, 6.74], "Si100": [11.12, 3.31, 7.02], "Si108": [5.89, 3.22, 9.43], "As110": [8.59, 4.25, 8.88]}}]}